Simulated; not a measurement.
{"formula": "ZnRuTeO6", "space_group": "P4_2nm", "property": "relaxed structure and formation energy", "method": {"name": "r²SCAN", "program": "dft", "known_error": "On oxides and halides in our tests, it missed measured formation enthalpies by 0.07 eV per atom and volumes by 1% on average. Its competing phases and elements may have used one too. Put on one zero, their energies agreed within 0.13 meV per atom in nine of ten, but about one magnetic run in fifty ended in another state."}, "notes": ["A learned potential took the relaxation's first steps, and DFT finished it. No distortion of lower symmetry was looked for, except any that an order of spins or orbitals brings, so the crystal may be unstable against one.", "The values with spin–orbit coupling rest on a further run, with no atom moved and the spins started along c. All the others leave it out.", "The hull is built from a list of measured and predicted phases of these elements, in the same method. Most of those were relaxed by a learned potential and then loosely by DFT, which in a few left the potential's cell as it was.", "In our tests the cohesive energies of 22 transition metals missed by 0.4 eV per atom on average, and a compound carries its elements' errors in proportion.", "A label such as O1 counts that element's sites, in the structure's order.", "The formation energy is relative to hcp Zn, hcp Ru, trigonal Te and O₂ molecules.", "Our list of phases has no other structure of this formula, so none was compared.", "Its gap is called direct or indirect in the zone of the magnetic cell, which is twice as large as the crystal's primitive cell and folds its bands.", "The magnetic orders were compared without spin–orbit coupling, which is strong on Ru, and can change which is lowest.", "r²SCAN can choose the wrong magnetic order, or give one to a crystal that really has none."], "caution": "Some of these results are doubtful; see the notes after them.", "values": {"formation_energy_eV_per_atom": -1.237, "energy_above_hull_meV_per_atom": 0, "cohesive_energy_eV_per_atom": 4.25, "band_gap_eV": 0.84, "gap_is_direct": false, "least_direct_gap_eV": 0.91, "density_g_per_cm3": 6.59, "volume_Å3_per_atom": 10.92, "magnetic_order": "antiferromagnetic", "kind_of_order_is_decided_in_this_method": true, "net_moment_μB_per_formula_unit": 0.0, "formation_energy_with_spin_orbit_eV_per_atom": -1.23, "band_gap_with_spin_orbit_eV": 0.83, "dimensions_of_bonding": 3, "is_polar": true, "nearest_neighbours_Å": {"Te–O": 1.94, "Ru–O": 1.97, "Zn–O": 2.03}, "neighbours": {"Zn": "6 O (2 at 2.03, 2 at 2.04 and 2 at 2.08 Å) [ZnO₆ octahedron, angles 77 to 102°]", "Ru": "6 O (4 at 1.97 and 2 at 2.03 Å) [RuO₆ octahedron, angles 77 to 101°]", "Te": "6 O (2 at 1.94, 2 at 1.95 and 2 at 1.98 Å) [TeO₆ octahedron, angles 77 to 100°]", "O1": "1 Ru at 1.97 Å, 1 Te at 1.98 Å and 1 Zn at 2.03 Å", "O2": "1 Te at 1.95 Å, 1 Ru at 1.97 Å and 1 Zn at 2.08 Å", "O3": "1 Te at 1.94 Å, 1 Ru at 2.03 Å and 1 Zn at 2.04 Å"}, "shortest_distances_of_other_pairs_Å": {"Zn–Ru": 3.11}, "lowest_mixture_of_other_formulas": [{"formula": "ZnTeO4", "space_group": "Pbcn", "share_of_atoms": 0.667, "formation_energy_eV_per_atom": -1.255, "structure_is_by_analogy": true}, {"formula": "RuO2", "space_group": "P4_2/mnm", "share_of_atoms": 0.333, "formation_energy_eV_per_atom": -1.193, "structure_is_from": "the Materials Project"}], "energy_above_that_mixture_meV_per_atom": -3}, "structure": {"cell": {"a": 4.601, "c": 9.289}, "sites": [["Zn", "2a", 0, 0, 0], ["Ru", "2a", 0, 0, 0.3343], ["Te", "2a", 0, 0, 0.6668], ["O", "4c", 0.1886, 0.1886, 0.4999], ["O", "4c", 0.198, 0.198, 0.8246], ["O", "4c", 0.2016, 0.2016, 0.168]], "relaxed_in": "r²SCAN", "before_relaxation": {"source": "a calculated one from the Alexandria database", "space_group": "P4_2nm", "cell": {"a": 4.674, "c": 9.422}, "sites": [["Zn", "2a", 0, 0, 0], ["Ru", "2a", 0, 0, 0.3347], ["Te", "2a", 0, 0, 0.6676], ["O", "4c", 0.1881, 0.1881, 0.4971], ["O", "4c", 0.1979, 0.1979, 0.8262], ["O", "4c", 0.1991, 0.1991, 0.1689]]}}, "notes_on_the_results": {"notes": ["Through its 6 O, Zn shares edges with 1 Ru and 1 Te, and corners with 4 Ru and 4 Te. Through its 6 O, Ru shares edges with 1 Zn and 1 Te, and corners with 4 Zn and 4 Te. Through its 6 O, Te shares edges with 1 Zn and 1 Ru, and corners with 4 Zn and 4 Ru.", "Without a U, the gap in r²SCAN of a compound with moments on an open d shell can be several times too narrow."]}, "run_times": {"relaxation_and_ground_state": ["The learned potential PET-MAD, first guess at the structure, which DFT may not use (18 atoms): 13 s on 4 vCPUs (AMD EPYC).", "r²SCAN single point, 8 runs (18 atoms): from 13 s (100 k-points, light settings) to 39 s (192 k-points, spin-polarised) on 4 vCPUs (AMD EPYC), summing to 3.4 min.", "r²SCAN single point, 8 runs (spin-polarised): from 13 s (36 atoms, 75 k-points, light settings) to 33 s (36 atoms, 100 k-points) on 16 vCPUs (AMD EPYC), summing to 2.8 min.", "r²SCAN relaxation (18 atoms, 100 k-points, spin-polarised, 6 steps): 18 s on 16 vCPUs (AMD EPYC).", "r²SCAN single point with band energies, 3 runs (36 atoms, spin-polarised): from 26 s (32 k-points, bands at 12 k-points) to 61 s (100 k-points, bands at 22 k-points) on 16 vCPUs (AMD EPYC), summing to 2.3 min.", "r²SCAN+SOC single point with band energies (36 atoms, 32 k-points, bands at 12 k-points): 3.9 min on 16 vCPUs (AMD EPYC).", "Together these used 2.7 vCPU-hours."]}}